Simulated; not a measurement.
{"formula": "Y4Pd3Si", "space_group": "Pmm2", "property": "surface energy and work function", "of": {"face": "(0 1 0)", "terminations": ["Y2Pd2, with Y2PdSi at 2.14 Å beneath it as cut", "Y2PdSi, with Y2Pd2 at 2.14 Å beneath it as cut"]}, "method": {"name": "r²SCAN on a slab", "program": "dft", "known_error": "In our r²SCAN tests, work functions were 0.2 eV too low on average and up to 0.7 (37 faces of 16 crystals), and five elements' mean surface energies within 21% of measurement; compounds' are untested."}, "notes": ["The surface stress is rough: in our test on one face of a metal, it went from 0.8 to 1.9 N/m with the mesh and the thickness.", "The cut breaks 14.3 Y–Pd (2.97 to 2.99 Å), 9.5 Y–Y (3.65 to 3.75 Å), 4.8 Y–Si (2.98 Å), 2.4 Pd–Pd (2.80 Å) and 2.4 Pd–Si (2.69 Å) bonds per nm², for the two new faces together.", "The slab's two sides differ, so its energy and stress are their means, and any pair of numbers is in the order of the terminations.", "The slab is bare and stoichiometric. A learned potential (PET-OMat) chose its cut and starting positions, from which r²SCAN relaxed it, with its middle held. A reconstruction may have been missed, and no other thickness was tried."], "structure": {"cell": {"a": 3.937, "b": 4.28, "c": 10.692}, "sites": [["Y", "1a", 0, 0, 0], ["Y", "1b", 0, 0.5, 0.2764], ["Y", "1c", 0.5, 0, 0.4973], ["Y", "1d", 0.5, 0.5, 0.7787], ["Pd", "1a", 0, 0, 0.7223], ["Pd", "1b", 0, 0.5, 0.5534], ["Pd", "1c", 0.5, 0, 0.2128], ["Si", "1d", 0.5, 0.5, 0.0599]], "relaxed_in": "r²SCAN", "starting_structure": "a calculated one from the Alexandria database", "slab": {"atoms": 24, "thickness_A": 12.8, "surface_cell": {"a": 3.94, "b": 10.69, "gamma": 90.0}}}, "values": {"mean_surface_energy_J_per_m2": 1.3, "work_function_eV": [3.38, 3.36], "mean_tensile_surface_stress_averaged_over_directions_N_per_m": 1.2, "outer_atoms_move_out_from_slab_middle_A": [{"Y": -0.12, "Pd": {"least": -0.22, "greatest": -0.07}}, {"Y": {"least": -0.16, "greatest": -0.03}, "Pd": -0.05, "Si": -0.07}]}, "ground_state": {"method": "r²SCAN", "program": "dft", "energy_above_hull_meV_per_atom": 21, "magnetic_order": "none"}, "run_times": {"this_property": ["The learned potential PET-OMat, first guess at the structure, which DFT may not use (8 atoms): 8 s on 4 vCPUs (AMD EPYC).", "The learned potential PET-OMat, screening and relaxations of candidate slabs, 3 runs (at most 112 atoms): from 25 s (1 face) to 2.5 min (13 faces) on 16 vCPUs (Intel Xeon), summing to 3.8 min.", "r²SCAN relaxation in a fixed cell, 5 runs (cell with vacuum): from 12 s (8 atoms, 90 k-points, 4 steps) to 72 s (24 atoms, 40 k-points, 6 steps) on 16 vCPUs, summing to 3.9 min.", "r²SCAN single point, 2 runs (8 atoms, 182 k-points, cell with vacuum): 37 to 44 s each on 4 vCPUs (Intel Xeon).", "r²SCAN single point, 6 runs: from 12 s (8 atoms, 1,274 k-points) to 40 s (24 atoms, 84 k-points, cell with vacuum) on 16 vCPUs (AMD EPYC), summing to 2.6 min.", "Together these used 2.9 vCPU-hours.", "These runs were for 5 cuts of its faces together."]}}